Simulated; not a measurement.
{"formula": "Ca3Rh6Ge5", "space_group": "Pmmn", "property": "plasma frequency and Fermi velocity", "method": {"name": "r²SCAN", "program": "The DFT code and BoltzTraP2 26.3.1", "known_error": "In our tests on 28 metals, its plasma frequencies missed the measured ones by 13% in the median and were mostly too high, most of all in the magnets Fe and FeSn, at 1.7 and 2.6 times the measured."}, "notes": ["BoltzTraP2 interpolated the bands from 1274 irreducible k-points. The sums over the Fermi surface are at 300 K, without spin–orbit coupling. The plasma frequency is Drude's, unscreened. All electrons are taken to have one mean free path λ, which isn't calculated. Correlations that make electrons heavier are left out."], "values": {"plasma_frequency_eV": 2.97, "rms_fermi_velocity_1e5_m_per_s": 4.29, "resistivity_times_mean_free_path_1e-16_ohm_m2": 25.3, "lowest_plasma_frequency_eV": 1.6, "highest_plasma_frequency_eV": 4.11, "resistivity_times_mean_free_path_along_best_axis_1e-16_ohm_m2": 13.7, "resistivity_times_mean_free_path_along_worst_axis_1e-16_ohm_m2": 78.5}, "structure": {"origin_choice": 2, "cell": {"a": 4.021, "b": 12.747, "c": 9.801}, "sites": [["Ca", "2a", 0.25, 0.25, 0.2439], ["Ca", "4e", 0.25, 0.5946, 0.2484], ["Rh", "2b", 0.25, 0.75, 0.0066], ["Rh", "2b", 0.25, 0.75, 0.5241], ["Rh", "4e", 0.25, 0.0809, 0.4919], ["Rh", "4e", 0.25, 0.5509, 0.9015], ["Ge", "2a", 0.25, 0.25, 0.6076], ["Ge", "4e", 0.25, 0.1266, 0.9896], ["Ge", "4e", 0.25, 0.5759, 0.6503]], "relaxed_in": "r²SCAN", "starting_structure": "a calculated one from the Alexandria database"}, "ground_state": {"method": "r²SCAN", "program": "dft", "energy_above_hull_meV_per_atom": 33, "magnetic_order": "none"}, "notes_on_the_results": {"notes": ["The plasma frequency is 4.11 eV along a, 2.65 along b and 1.60 along c, with a root mean square of 2.97. On their own k-mesh, these sums have 0.33 states per eV and atom at the Fermi level.", "The resistivity times λ is 13.7 × 10⁻¹⁶ Ω m² along a, 30.3 along b and 78.5 along c, with a harmonic mean of 25.3."]}, "run_times": {"this_property": ["r²SCAN single point with band energies, 11 runs (28 atoms, 108 k-points): from 17 s (bands at 36 k-points) to 5.5 min (bands at 320 k-points) on 16 vCPUs, summing to 29 min.", "BoltzTraP2, band interpolation and Boltzmann transport, 5 runs (28 atoms, 12 bands): from 3 s (36 irreducible k-points) to 18 s (1,274 irreducible k-points) on 4 vCPUs (Intel Xeon), summing to 33 s.", "Together these used 7.7 vCPU-hours."]}}